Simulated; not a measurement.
{"formula": "CsNa2InBr6", "space_group": "R3", "property": "refractive index and optical absorption", "method": {"name": "r²SCAN+rVV10 by independent particles, moved to HSE06's gap, without excitons, local fields, phonons or spin–orbit coupling", "program": "dft", "known_error": "In our tests on 54 crystals with direct gaps over 1.2 eV, it missed the refractive index measured below the gap by 3% on average, while Abbe numbers were about a quarter too high, and absorption near the edge was often only half the measured."}, "notes": ["The onsets share the error of HSE06's gap. In our tests on 31 oxides and halides of Zn, Cd, Ga, In, Ge, Sn or Sb, HSE06's gap was nearly always narrower than the measured one, by 0.55 eV on average.", "The remaining notes are on the crystal's structure and ground state.", "The gap of a halide in r²SCAN+rVV10 is typically 25 to 35% too narrow, by our tests."], "caution": "Some of these results are doubtful; see the notes after them.", "structure": {"cell": {"a": 7.434, "c": 20.443}, "sites": [["Cs", "3a", 0, 0, 0], ["Na", "3a", 0, 0, 0.2081], ["Na", "3a", 0, 0, 0.7348], ["In", "3a", 0, 0, 0.5466], ["Br", "9b", 0.0122, 0.3097, 0.473], ["Br", "9b", 0.1231, 0.7776, 0.2967]], "relaxed_in": "r²SCAN+rVV10", "starting_structure": "a calculated one from the Alexandria database"}, "values": {"refractive_index_at_long_wavelengths": 1.79, "electronic_permittivity": 3.2, "refractive_index_at_589_nm": 1.84, "refractive_index_at_589_nm_by_polarisation": {"across c": 1.83, "along c": 1.84}, "birefringence_at_long_wavelengths": 0.002, "birefringence_at_589_nm": 0.003, "abbe_number": 23, "onset_of_direct_absorption_at_1_per_μm_eV": 3.82, "onset_above_band_gap_eV": 0.06, "onset_of_direct_absorption_at_10_per_μm_eV": 4.13, "direct_absorption_at_589_nm_per_μm": 0, "efficiency_of_an_ideal_solar_cell_0.5_μm_thick_by_direct_absorption_percent": 0.2}, "ground_state": {"method": "r²SCAN+rVV10", "program": "dft", "energy_above_hull_meV_per_atom": 67, "magnetic_order": "none"}, "notes_on_the_results": {"notes": ["Every transition is moved up by 0.65 eV, which makes the least direct gap 3.79 eV, as in HSE06. The band gap in HSE06 is 3.76 eV, and without phonons nothing is absorbed between the two.", "The transition across r²SCAN+rVV10's least direct gap, at Γ, is weak: its Kane energy 2|p|²/m is 0.98 eV, as a mean over polarisations (1.5 across c and 0.00 along c). That is summed over the 2 transitions within about 0.03 eV of the lowest. The first transition at that point whose mean Kane energy is 1 eV or more lies 0.11 eV higher.", "Some polarisation reaches 1 per μm at 3.81 eV, and at 3.89 eV all of them do, a spread of 0.08 eV. By axis, it is first reached at 3.81 eV across c and 3.89 eV along c.", "Up to 11 eV, the mean ε₂, smoothed by 0.1 eV, has peaks of 1.5 at 4.3 eV, 4.5 at 6.5 eV, 4.8 at 8.0 eV and 4.0 at 9.6 eV.", "Spin–orbit coupling, which is left out, narrows the least direct gap by 0.17 eV, and may move the onsets by as much."]}, "run_times": {"this_property": ["HSE06 single point with band energies (10 atoms, 16 k-points, bands at 2 k-points): 26 s on 16 vCPUs (Intel Xeon).", "r²SCAN+rVV10 single point with independent-particle optics (10 atoms, 4×4×4 k-mesh, 98 bands, k·p interpolation between the k-points): 72 s on 4 vCPUs (Intel Xeon).", "r²SCAN+rVV10 single point with independent-particle optics (10 atoms, 4×4×4 k-mesh, 1 k-point for the optics, 24 empty bands): 65 s on 4 vCPUs (Intel Xeon).", "Together these used 16 vCPU-minutes."]}}